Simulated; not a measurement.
{"formula": "C16H12ClFN2", "space_group": "P-1", "property": "orbital make-up of the electronic states", "method": {"name": "r²SCAN+rVV10, with Löwdin's projections of the states", "program": "our DFT code", "known_error": "In our tests on 61 crystals, our DFT code and VASP agreed within 0.05 eV on a centre and 1 point on a share nine times in ten, but another choice of orbitals often changes a share by 10 to 60% of itself, and typically moves a centre by 0.1 eV, or by 0.3 for an early metal's d and 0.7 for a metal's p."}, "notes": ["Our DFT code projects the states on free atoms' orbitals, made orthogonal by Löwdin's method, and our own script averages over energy, so counts and shares are approximate.", "A shell's centre is the mean energy of the middle 80% of its filled states, over all its element's atoms, and its marks are the means around their 10% and 90% points. Its count includes its share of the bonds, so a formally empty shell has one too.", "Energies are from the valence-band top, and states are counted down to −12 eV. A shell may have gaps between its marks, so its centre is a mean and needn't be a level. Weight in a distant band can pull a mark far out, and the centre too.", "The shares of the highest filled and the lowest empty state are means over any states that are degenerate with them. Those within 0.3 eV can differ, since a flatter band nearby can outweigh that state.", "The rest of the states lies in shells that aren't named, such as most elements' outer s, or in no orbital, as between the atoms."], "caution": "Some of these results are doubtful; see the notes after them.", "values": {"filled_shells": {"C 2p": {"electrons_per_atom": 2.7, "centre_eV": -5.69, "lower_mark_eV": -10.2, "upper_mark_eV": -1.8}, "H 1s": {"electrons_per_atom": 0.7, "centre_eV": -6.6, "lower_mark_eV": -10.5, "upper_mark_eV": -3.8}, "N 2p": {"electrons_per_atom": 3.6, "centre_eV": -5.21, "lower_mark_eV": -10.2, "upper_mark_eV": -1.0}, "Cl 3p": {"electrons_per_atom": 5.1, "centre_eV": -4.21, "lower_mark_eV": -7.6, "upper_mark_eV": -2.7}, "F 2p": {"electrons_per_atom": 5.3, "centre_eV": -6.49, "lower_mark_eV": -9.5, "upper_mark_eV": -3.8}}, "shares_within_0.3_eV_of_the_valence_band_top_percent": {"C 2p": 56, "N 2p": 36, "F 2p": 4, "H 1s": 2, "the rest": 2}, "shares_within_0.3_eV_of_the_conduction_band_bottom_percent": {"C 2p": 76, "N 2p": 17, "Cl 3p": 2, "H 1s": 1, "the rest": 4}, "shares_of_the_highest_filled_state_percent": {"C 2p": 57, "N 2p": 34, "F 2p": 5, "H 1s": 1, "the rest": 2}, "shares_of_the_lowest_empty_state_percent": {"C 2p": 77, "N 2p": 18, "Cl 3p": 1, "H 1s": 1, "the rest": 4}}, "structure": {"cell": {"a": 7.267, "b": 8.782, "c": 11.345, "alpha": 68.79, "beta": 74.91, "gamma": 76.15}, "sites": [["C", "2i", 0.0012, 0.0876, 0.1084], ["C", "2i", 0.0257, 0.7605, 0.991], ["C", "2i", 0.0942, 0.4709, 0.8333], ["C", "2i", 0.1018, 0.4674, 0.1767], ["C", "2i", 0.1276, 0.3222, 0.9278], ["C", "2i", 0.1544, 0.9886, 0.8187], ["C", "2i", 0.2159, 0.6868, 0.013], ["C", "2i", 0.2107, 0.8365, 0.3878], ["C", "2i", 0.2551, 0.5631, 0.7446], ["C", "2i", 0.2911, 0.7283, 0.3173], ["C", "2i", 0.3216, 0.861, 0.4597], ["C", "2i", 0.3422, 0.9168, 0.8419], ["C", "2i", 0.3732, 0.7679, 0.9372], ["C", "2i", 0.4103, 0.3263, 0.6079], ["C", "2i", 0.4818, 0.6434, 0.3187], ["C", "2i", 0.4907, 0.2183, 0.5369], ["H", "2i", 0.0636, 0.9008, 0.3884], ["H", "2i", 0.1463, 0.032, 0.1253], ["H", "2i", 0.1348, 0.1056, 0.7425], ["H", "2i", 0.2055, 0.7066, 0.2614], ["H", "2i", 0.2278, 0.6094, 0.6462], ["H", "2i", 0.2496, 0.6739, 0.769], ["H", "2i", 0.2754, 0.267, 0.9385], ["H", "2i", 0.2634, 0.3893, 0.6036], ["H", "2i", 0.4086, 0.1972, 0.4788], ["H", "2i", 0.4629, 0.9791, 0.7827], ["H", "2i", 0.4693, 0.5129, 0.2034], ["H", "2i", 0.5169, 0.7075, 0.9538], ["N", "2i", 0.2492, 0.5391, 0.1069], ["N", "2i", 0.444, 0.467, 0.7484], ["Cl", "2i", 0.1544, 0.2783, 0.2952], ["F", "2i", 0.2411, 0.9641, 0.5313]], "relaxed_in": "r²SCAN+rVV10", "starting_structure": "a measured one from the Crystallography Open Database"}, "ground_state": {"method": "r²SCAN+rVV10", "program": "our DFT code", "energy_above_hull_meV_per_atom": 269, "magnetic_order": "none"}, "notes_on_the_results": {"notes": ["What a shell has below the lowest energy that is counted, as in the 2s bands of N, O and F, is left out, so its count can be short. That limit may run through a band here, so the marks and centres of C 2p, H 1s and N 2p may depend on it.", "The remaining notes are on the crystal's structure and ground state.", "In our tests on crystals of molecules, so narrow a gap in r²SCAN+rVV10 was typically 25 to 40% narrower than HSE06's, which may itself be too narrow."]}, "run_times": {"this_property": ["Our DFT code, r²SCAN+rVV10 single point with density of states (64 atoms, 36 k-points, 336-point k-mesh for the density of states): 3.8 min on 16 vCPUs (AMD EPYC)."]}}